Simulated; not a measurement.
{"formula": "KMgPdCl6", "space_group": "C2", "property": "magnetic ground state among collinear orders", "method": {"name": "r²SCAN+rVV10", "program": "dft", "known_error": "On insulators without a U in our tests, it told rightly whether a magnet has a net moment or is an antiferromagnet in 124 of 135, missed measured ordered moments by 0.4 μB on average, and gave an order to 9 of 22 that really have none. Its competing phases and elements may have used any of our builds. Put on one zero, their energies agreed within 0.13 meV per atom in nine of ten, but about one magnetic run in fifty ended in another state."}, "notes": ["The moments are spins alone, and a site's is that within a sphere whose radius is about 0.4 of its atom's shortest bond.", "A label such as Cl3 counts that element's sites, in the structure's order.", "Without a U, the gap in r²SCAN+rVV10 of a compound with moments on an open d shell can be several times too narrow."], "caution": "Some of these results are doubtful; see the notes after them.", "values": {"magnetic_order": "antiferromagnetic", "kind_of_order_is_decided_in_this_method": false, "net_moment_μB_per_formula_unit": 0.0, "site_moments_μB": {"Pd": [0.54, -0.54], "Cl3": [0.14, -0.14]}, "list_of_orders": [{"order": "the ground state's order (spins opposed in none of the Pd–Pd pairs at 6.25 Å and all at 6.86 Å)", "energy_meV_per_magnetic_atom": -0.6}, {"order": "spins opposed in half of the Pd–Pd pairs at 6.25 Å and none at 6.86 Å", "energy_meV_per_magnetic_atom": -0.3}, {"order": "spins opposed in all of the Pd–Pd pairs at 6.25 Å and all at 6.86 Å", "energy_meV_per_magnetic_atom": -0.2}, {"order": "parallel spins", "energy_meV_per_magnetic_atom": 0}]}, "structure": {"cell": {"a": 6.469, "b": 10.696, "c": 6.862, "beta": 92.12}, "sites": [["K", "2a", 0, 0, 0], ["Mg", "2b", 0, 0.6702, 0.5], ["Pd", "2b", 0, 0.3288, 0.5], ["Cl", "4c", 0.1356, 0.4883, 0.6987], ["Cl", "4c", 0.1752, 0.1784, 0.6931], ["Cl", "4c", 0.1866, 0.8115, 0.7205]], "relaxed_in": "r²SCAN+rVV10", "starting_structure": "a calculated one from the Alexandria database"}, "ground_state": {"method": "r²SCAN+rVV10", "program": "dft", "energy_above_hull_meV_per_atom": 60}, "notes_on_the_results": {"notes": ["By their coarse meshes of k-points, the list's energies can be several meV off.", "The lowest orders that were compared lie within 1 meV per magnetic atom of each other, so in this method the crystal would order only below about 10 K, if at all, unless other pairs of spins couple more strongly.", "The magnetic order is undecided, since the lowest states are too close to rank with confidence. One of them has a net moment of 1.0 μB per formula unit, and the values are for another. Spins are parallel out to 6.47 Å, and opposed in all of the Pd–Pd pairs at 6.86 Å and in all at 9.19 Å. The spins form alternating (001) layers, 6.9 Å apart. With its spins parallel, the net moment is 1.00 μB per formula unit, which counts the spin outside the spheres too.", "This is the lowest state found from seven collinear starts. The list's distances and energies, per Pd, are from rougher runs with fewer k-points, on the structure relaxed from parallel spins. With the full k-points, and relaxed only where that promised a gain, this state lies 0.6 meV per Pd below parallel spins. Relaxing this order promised next to no gain, so its structure is the one to which the parallel start relaxed. The gap depends on the order: in r²SCAN+rVV10 and on the same k-points, another state, with a net moment of 1.0 μB per formula unit, has a gap that is 0.06 eV narrower. The list leaves out further states, from +0.2 up."]}}